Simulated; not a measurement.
{"formula": "TlAcS2", "space_group": "R-3m", "property": "band gap", "method": {"name": "HSE06, without phonons or spin–orbit coupling, but for the values that name the coupling", "program": "dft", "known_error": "In our tests on 150 semiconductors to which it gave 1 to 4 eV, HSE06 missed the measured gap by 0.3 eV on average, and was up to about 1 eV too narrow in ionic ones."}, "notes": ["The change that spin–orbit coupling makes to the gap is from HSE06 made self-consistent with it.", "In our tests on 16 gaps under 4 eV, HSE06 with the coupling was 0.2 eV narrower than measured on average, and it can be 1 eV narrower in an ionic crystal.", "Coordinates of k are in the reciprocal axes of the conventional cell."], "structure": {"cell": {"a": 4.41, "c": 21.95}, "sites": [["Tl", "3a", 0, 0, 0], ["Ac", "3b", 0, 0, 0.5], ["S", "6c", 0, 0, 0.2383]], "relaxed_in": "r²SCAN+rVV10", "starting_structure": "a calculated one from the Alexandria database"}, "values": {"band_gap_eV": 2.84, "gap_type": "direct", "valence_top_at": "zone-boundary point k = (0, 0, 1.5)", "conduction_bottom_at": "zone-boundary point k = (0, 0, 1.5)", "least_direct_gap_eV": 2.84, "band_gap_with_spin_orbit_eV": 2.7, "least_direct_gap_with_spin_orbit_eV": 2.7}, "ground_state": {"method": "r²SCAN+rVV10", "program": "dft", "energy_above_hull_meV_per_atom": 44, "band_gap_eV": 2.47, "band_gap_with_spin_orbit_eV": 2.38, "magnetic_order": "none"}, "run_times": {"this_property": ["HSE06 single point with band energies, 2 runs (4 atoms): 7 s (32 k-points, bands at 1 k-point) and 14 s (108 k-points, bands at 5 k-points) on 16 vCPUs (AMD EPYC).", "HSE06+SOC single point with band energies (4 atoms, 32 k-points, bands at 1 k-point): 92 s on 16 vCPUs (AMD EPYC).", "Together these used 30 vCPU-minutes."]}}